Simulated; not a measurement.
{"formula": "Cu6RhF12", "space_group": "R-3", "property": "electric field gradients and quadrupole couplings", "method": {"name": "r²SCAN+U (U = 3 eV on Cu)", "program": "dft", "known_error": "In our tests on 74 crystals, none a known magnet or with a U, 83 quadrupole couplings lay typically 10% from the measured ones, but small ones can be far off, and in four salts with nearly degenerate d orbitals Fe's Mössbauer splittings were mostly 1.6 to 3 times too large."}, "notes": ["The gradients are for atoms at rest. Vzz is the tensor's principal value of largest size. A coupling is the size of eQVzz/h, for the isotope's tabulated quadrupole moment Q (Stone, IAEA, INDC(NDS)-0833, 2021). A site's number counts its element's sites in the structure's order.", "The gradients are those of the magnetic state, whose order, uneven filling of the orbitals or slight distortion can give a site a gradient or an asymmetry that the structure's symmetry forbids. Where it makes a site's atoms differ, the largest is given. An NQR line leaves out the hyperfine field of that order, which would split it.", "The remaining notes are on the crystal's structure and ground state.", "r²SCAN+U can choose the wrong magnetic order, or give one to a crystal that really has none."], "caution": "Some of these results are doubtful; see the notes after them.", "values": {"sites": {"Cu": {"Vzz_1e21_V_per_m2": 9.1, "asymmetry": 0.41, "Vzz_axis": "towards a neighbouring F", "isotope": "63Cu", "quadrupole_coupling_size_MHz": 48.4, "highest_NQR_line_MHz": 24.9}, "Rh": {"Vzz_1e21_V_per_m2": -1.34, "asymmetry": 0.0}, "F1": {"Vzz_1e21_V_per_m2": 13.0, "asymmetry": 0.62}, "F2": {"Vzz_1e21_V_per_m2": 7.16, "asymmetry": 0.97}}}, "structure": {"cell": {"a": 9.166, "c": 9.184}, "sites": [["Cu", "18f", 0.027, 0.2499, 0.6536], ["Rh", "3a", 0, 0, 0], ["F", "18f", -0.0011, 0.8183, 0.1187], ["F", "18f", 0.0098, 0.2069, 0.3782]], "relaxed_in": "r²SCAN+U (U = 3 eV on Cu)", "starting_structure": "a calculated one from the Alexandria database"}, "ground_state": {"method": "r²SCAN+U", "program": "dft", "energy_above_hull_meV_per_atom": 138, "magnetic_order": "ferromagnetic"}, "notes_on_the_results": {"notes": ["By Löwdin's projections, Cu's d orbitals hold 9.54 electrons, and dxy + dx²−y² − (dxz + dyz)/2 − dz² is +0.39, with z along the axis of Vzz. These counts move charge from anions to cations, so they compare only between sites with like neighbours, and to about 0.03 electron. A positive imbalance makes Vzz more positive, but uneven p orbitals, which aren't counted, often outweigh it.", "At Rh, F1 and F2, a coarser mesh of k-points may change the gradient by up to a quarter, or by 0.04 × 10²¹ V/m² where it is small.", "Where the asymmetry is near 1, Vzz's sign and axis say little.", "The remaining notes are on the crystal's structure and ground state.", "The electrons with a U may settle in several states, and this is the lowest that a search found in this cell.", "The crystal comes out as a metal with its U, which suits insulators: a U favours moments, and an order of charges or orbitals that would open a gap can be missed."]}, "run_times": {"this_property": ["r²SCAN+U single point with electric field gradients, 2 runs (19 atoms, spin-polarised): 49 s (432 k-points) and 2.3 min (1,024 k-points) on 16 vCPUs (AMD EPYC).", "r²SCAN+U single point (19 atoms, 8×8×8 k-mesh, spin-polarised): 79 s on 16 vCPUs (AMD EPYC).", "Together these used 71 vCPU-minutes."]}}